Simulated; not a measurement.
{"formula": "ZrO2", "space_group": "P4_2/nmc", "property": "surface energy and band edges", "of": {"face": "(1 0 0)", "termination": "half a plane of ZrO2, with ZrO2 at 1.80 Å beneath it as cut"}, "method": {"name": "r²SCAN on a slab, with HSE06 for the band edges that are marked so", "program": "dft", "known_error": "In our tests on ten faces, ionisation energies were on average 0.4 eV off in HSE06 and 0.8 in r²SCAN, and up to 1.1 and 1.7 too low (MgO), and seven faces' affinities 0.3 and 0.4 eV off on average, and up to 0.9 and 1.2; the surface energy is untested."}, "notes": ["The band edges are the crystal's own, and leave out the face's states in the gap.", "The cut leaves half of one plane on each side, and a face that ends in a whole plane can have very different values.", "The cut breaks 21.2 Zr–O (2.07 to 2.40 Å) bonds per nm², for the two new faces together.", "The slab is bare and stoichiometric. A learned potential (PET-OMat) chose its cut and starting positions, from which r²SCAN relaxed it, with its middle held. A reconstruction may have been missed.", "The remaining notes are on the crystal's structure and ground state.", "The gap in r²SCAN is typically 20 to 30% too narrow, by our tests."], "structure": {"origin_choice": 2, "cell": {"a": 3.601, "c": 5.228}, "sites": [["Zr", "2a", 0.75, 0.25, 0.75], ["O", "4d", 0.25, 0.25, 0.0532]], "relaxed_in": "r²SCAN", "starting_structure": "a calculated one from the Materials Project", "slab": {"atoms": 72, "thickness_A": 21.6, "surface_cell": {"a": 3.6, "b": 10.46, "gamma": 90.0}}}, "values": {"surface_energy_J_per_m2": 1.42, "ionisation_energy_eV": 6.59, "electron_affinity_eV": 1.99, "ionisation_energy_hse06_eV": 7.27, "electron_affinity_hse06_eV": 1.56, "gap_at_face_eV": 4.44, "empty_surface_states_below_conduction_bottom_eV": 0.16, "tensile_surface_stress_averaged_over_directions_N_per_m": 4.1, "outer_atoms_move_out_from_slab_middle_A": {"Zr": -0.32, "O": -0.08}}, "measured": ["Measured on ZrO2 (phase not stated): electron affinity 2.07 eV.", "Measured on ZrO2 (phase not stated): electron affinity 2.5 eV.", "Measured on ZrO2 (tetragonal, P42/nmc): mean surface energy 0.9 J/m² (powder, nanostructure, surface enthalpy, nanocrystalline, area from XRD crystallite size, oxide melt solution calorimetry)."], "ground_state": {"method": "r²SCAN", "program": "dft", "energy_above_hull_meV_per_atom": 27, "magnetic_order": "none"}, "notes_on_the_results": {"notes": ["Another cut of this face gives 1.44 J/m².", "The remaining notes are on the crystal's structure and ground state.", "The crystal lies 27 meV per atom above another structure of this formula, a measured one (COD 2300296) in space group P2_1/c."]}, "run_times": {"this_property": ["The learned potential PET-OMat, first guess at the structure, which DFT may not use (6 atoms): 9 s on 4 vCPUs (Intel Xeon).", "The learned potential PET-OMat, screening and relaxations of candidate slabs, 3 runs (at most 128 atoms): from 31 s (1 face) to 3.5 min (12 faces) on 16 vCPUs (Intel Xeon), summing to 4.7 min.", "r²SCAN relaxation in a fixed cell, 7 runs (cell with vacuum): from 17 s (24 atoms, 20 k-points, 6 steps) to 8.4 min (72 atoms, 10 k-points, 7 steps) on 16 vCPUs, summing to 21 min.", "r²SCAN relaxation in a fixed cell (18 atoms, 25 k-points, cell with vacuum, 4 steps): 50 s on 4 vCPUs (Intel Xeon).", "r²SCAN single point, 4 runs (cell with vacuum): from 25 s (60 atoms, 12 k-points) to 2.0 min (72 atoms, 12 k-points) on 16 vCPUs, summing to 4.5 min.", "r²SCAN single point, 12 runs: from 2 s (6 atoms, 180 k-points) to 2.2 min (48 atoms, 12 k-points, cell with vacuum) on 4 vCPUs (Intel Xeon), summing to 5.8 min.", "r²SCAN single point with band energies, 4 runs (cell with vacuum): from 12 s (24 atoms, 36 k-points, bands at 39 k-points) to 3.5 min (84 atoms, 12 k-points, bands at 21 k-points) on 16 vCPUs (AMD EPYC), summing to 7.0 min.", "r²SCAN single point with band energies, 2 runs (6 atoms, bands at 1 k-point): 3 s (72 k-points) and 3 s (108 k-points) on 4 vCPUs (Intel Xeon).", "HSE06 single point with band energies (6 atoms, 72 k-points, bands at 3 k-points): 23 s on 16 vCPUs (Intel Xeon).", "HSE06 single point, 4 runs (cell with vacuum): from 61 s (18 atoms, 16 k-points) to 15 min (48 atoms, 8 k-points) on 16 vCPUs, summing to 24 min.", "Together these used 17 vCPU-hours.", "These runs were for 4 cuts of its faces together."]}}